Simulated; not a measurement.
{"material": "amorphous SiO₂/largely crystalline HfO₂ with an oxide layer of 75% Sr and 25% Te", "family": "dipole layers between amorphous silica and largely crystalline hafnia", "design": {"dopant": "Te", "codopant": "Sr", "share": 75}, "added_cations_1e14_per_cm2": {"Sr": 5.44, "Te": 1.81}, "method": "Learned potentials made this structure. NEP89 quenched the two films, and PET-MAD relaxed them, and then, with every mass set to 25 u, melted the middle of the stack at 5000 K, held it at 3200 K for 4.5 ps, cooled it to 1400 K in 9 ps and then to 100 K, and relaxed it. r²SCAN at 500 eV (PAW, Γ point, dipole correction) then relaxed it for up to 12 steps, towards 0.12 eV/Å. Atoms tagged 0 stayed where the potentials put them, and those tagged 2 moved as one body. The undoped stacks' and crystalline oxides' values were calculated beforehand in the DFT code, with the same PAW files. A threshold shift is the vacuum step of a blank, which is the same stack with a layer of HfO₂, less this stack's.", "check_against_measurements": "This method missed its check: for six elements, differences between mean shifts were 0.32 V off, where 0.25 was allowed and predicting no change gives 0.44. That supports a large change's direction, and not its size. The other quantities are unchecked. Measured with Sr alone, in other stacks: the most negative of five caps of unknown dose (Kirsch et al., Applied Physics Letters, 2008), whose shifts were 0.25 to 0.6 V in size (Sivasubramani et al., VLSI Symposium 2007). No measured shift was compared for Te.", "limits": "There is no silicon channel, gate metal or fixed charge, and the layer was put at the interface by hand. The potentials have no explicit long-range electrostatics. PET-MAD's energies favour large dipoles more than r²SCAN's do, so it probably exaggerates differences between layers. The slab's free faces can set its gap. The melt's height is fixed by an assumed volume for each oxide, which the added thickness mostly repeats.", "note": "This is one small glass. Its step scatters from glass to glass by 0.6 to 1.2 V, depending on the layer, so only the mean of many is a prediction. A state's shares are as the DFT code divides it among the atoms, and another division would give other shares.", "zero_of_the_shifts": "The blank only adds HfO₂ to HfO₂, which should shift nothing, yet its vacuum step lies 0.26 ± 0.05 V from that of the stack with no layer, for an unknown cause. So the zero of these shifts is unsure by about that much, and those from the blank were mostly more negative than the measured ones.", "threshold_shift_of_all_cells_V": {"mean": -1.175, "standard_error": 0.09, "cells": 128, "mean_from_the_stack_with_no_layer": -0.911}, "r2SCAN": {"vacuum_step_hafnia_less_silica_eV": -1.059, "slab_gap_eV": 3.709, "highest_filled_state_shares": {"O": 0.89, "Si": 0.04, "Hf": 0.0, "Sr": 0.01, "Te": 0.06}, "lowest_empty_state_shares": {"O": 0.45, "Si": 0.05, "Hf": 0.05, "Sr": 0.01, "Te": 0.44}, "threshold_shift_V": -0.643, "largest_force_left_eV_per_angstrom": 0.217, "dopants": {"Sr": {"effective_coordination_number": 5.1, "oxygen_bond_angstrom": 2.509, "share_of_its_oxygens_on_Si": 0.67, "share_of_its_oxygens_on_Hf": 0.37}, "Te": {"effective_coordination_number": 3.59, "oxygen_bond_angstrom": 1.957, "share_of_its_oxygens_on_Si": 0.43, "share_of_its_oxygens_on_Hf": 0.57}}, "Si_O_Si_bridges": 41, "oxygens_on_one_Si": 14, "O_O_bonds": 0}, "structure_from_the_learned_potentials": {"cell_angstrom": [10.5, 10.5, 29.0], "elements": "O O O O O Si Si Si Si O Si Si O O O O O O O O Si Si O O Si Si O O O O Si O O Si Si O O Si O O Si Si Si Si O Si O O O O O O Si Si O O O Si O O O O O Si O O O O O Si O O Hf O Hf Hf Hf Hf O O O O O O O O O O O Hf O O O O O O O O O O O O O O Hf Hf Hf O O O O O Hf Hf Hf O O O O O Hf Hf Hf Hf Hf Hf O Hf O Hf Hf O O O O O Hf Hf O O Hf O O O O O Sr Sr Sr Sr O O Te O Sr O Sr O O O Te O", "tags": "011010011110010011100101011000111100001111111011100001110000000000111001221111211121211221222121121212211212212121211212122122221122111121222112111111111111111111", "positions_angstrom": [[1.5, 6.109, 8.46], [0.031, 2.804, 9.895], [0.402, 9.805, 11.861], [9.453, 1.032, 5.133], [0.19, 7.829, 9.912], [4.208, 8.184, 6.138], [9.647, 2.476, 5.928], [8.087, 2.458, 13.189], [0.512, 8.268, 11.465], [3.796, 9.435, 10.54], [7.945, 4.778, 9.353], [3.072, 6.487, 8.327], [7.533, 4.379, 7.83], [2.142, 4.296, 10.646], [8.498, 3.562, 5.515], [2.8, 2.696, 7.452], [2.285, 1.578, 9.777], [2.739, 4.813, 13.247], [2.112, 7.839, 11.751], [9.347, 2.106, 7.491], [7.524, 4.675, 6.243], [1.631, 4.328, 12.273], [7.769, 8.031, 7.572], [5.763, 5.598, 13.629], [6.704, 9.218, 7.602], [0.014, 6.668, 8.796], [1.317, 2.663, 12.145], [3.265, 4.152, 5.368], [8.193, 6.123, 5.859], [9.105, 8.671, 5.332], [1.498, 2.796, 10.49], [6.587, 2.645, 12.485], [9.035, 0.705, 9.645], [5.403, 1.542, 12.273], [9.963, 10.041, 5.645], [0.976, 9.902, 5.125], [5.645, 8.907, 6.417], [2.952, 1.328, 8.317], [5.831, 0.496, 11.029], [5.161, 0.668, 13.644], [5.403, 7.161, 13.758], [3.605, 7.881, 11.095], [9.138, 2.149, 10.401], [4.407, 0.99, 15.132], [9.434, 5.551, 9.281], [2.338, 2.895, 5.896], [4.756, 7.584, 12.215], [3.673, 6.791, 9.86], [4.264, 7.325, 14.879], [3.351, 7.867, 7.491], [0.69, 3.065, 5.764], [9.98, 10.101, 7.267], [4.397, 5.188, 6.006], [5.026, 10.276, 9.805], [5.935, 9.189, 9.04], [6.745, 8.012, 14.268], [5.934, 4.643, 5.803], [2.359, 10.478, 5.74], [3.961, 5.355, 7.575], [3.424, 9.337, 5.318], [2.252, 0.192, 7.372], [2.692, 1.472, 5.146], [4.458, 0.77, 8.581], [8.807, 7.499, 6.465], [10.143, 7.243, 7.328], [4.354, 6.725, 5.391], [6.872, 5.543, 10.204], [8.075, 3.281, 10.03], [4.088, 2.298, 11.825], [9.003, 0.622, 8.048], [7.481, 0.161, 7.619], [9.865, 7.555, 12.4], [3.96, 4.947, 23.446], [5.11, 3.196, 23.871], [8.218, 8.428, 19.722], [2.924, 4.937, 19.649], [8.044, 7.637, 15.844], [0.25, 10.241, 18.723], [10.36, 3.206, 23.875], [1.608, 10.185, 20.264], [9.175, 8.983, 15.446], [1.501, 3.107, 20.228], [2.668, 3.203, 23.822], [6.817, 1.201, 18.22], [5.431, 4.947, 22.057], [6.877, 3.189, 20.22], [4.076, 6.67, 20.079], [5.43, 8.449, 22.054], [10.357, 10.204, 23.87], [5.708, 10.004, 18.184], [7.915, 10.203, 23.82], [7.957, 8.453, 21.863], [5.431, 1.45, 22.052], [9.654, 8.594, 18.23], [2.666, 10.2, 23.817], [9.303, 10.218, 20.125], [1.663, 8.647, 18.201], [2.71, 1.455, 21.862], [3.96, 3.154, 19.48], [2.708, 8.454, 21.858], [9.635, 1.348, 18.221], [5.108, 10.199, 23.867], [5.105, 6.697, 23.869], [6.777, 6.785, 20.213], [0.424, 6.906, 18.363], [1.296, 10.205, 22.344], [2.921, 1.519, 19.812], [7.959, 4.951, 21.865], [10.356, 6.702, 23.871], [1.436, 6.549, 16.416], [7.914, 6.706, 23.82], [9.002, 1.772, 11.958], [6.549, 3.199, 22.345], [8.122, 1.502, 19.673], [1.299, 3.206, 22.346], [4.117, 10.42, 19.442], [1.567, 6.907, 20.132], [7.96, 1.455, 21.864], [6.775, 9.953, 20.091], [7.918, 3.203, 23.822], [3.005, 8.481, 19.743], [3.958, 8.448, 23.443], [9.208, 8.452, 23.448], [7.991, 4.955, 19.75], [6.545, 6.699, 22.346], [9.212, 4.952, 23.449], [2.664, 6.704, 23.813], [3.964, 1.449, 23.446], [9.31, 6.545, 19.663], [0.412, 3.027, 18.373], [6.547, 10.2, 22.345], [0.18, 8.454, 22.058], [4.367, 8.312, 18.122], [6.883, 5.232, 18.105], [4.556, 2.534, 15.576], [9.262, 3.431, 19.449], [9.212, 1.454, 23.449], [5.459, 6.649, 18.583], [0.182, 1.458, 22.058], [2.709, 4.949, 21.86], [1.294, 6.703, 22.342], [1.247, 4.957, 18.527], [1.672, 1.365, 18.23], [0.18, 4.953, 22.056], [8.859, 6.273, 14.462], [6.97, 8.251, 17.855], [5.016, 4.68, 11.494], [2.891, 8.772, 16.024], [5.62, 3.181, 17.671], [8.723, 9.861, 13.25], [4.118, 5.29, 17.924], [8.099, 1.392, 14.328], [8.896, 5.724, 12.625], [0.228, 5.132, 12.409], [2.427, 0.468, 12.515], [5.0, 0.029, 16.379], [3.9, 4.899, 15.229], [9.447, 6.189, 16.869], [8.672, 3.938, 13.488], [2.924, 0.39, 14.858], [0.151, 5.369, 15.573], [0.231, 3.696, 16.484]]}, "structure_after_r2SCAN": {"cell_angstrom": [10.5, 10.5, 29.0], "elements": "O O O O O Si Si Si Si O Si Si O O O O O O O O Si Si O O Si Si O O O O Si O O Si Si O O Si O O Si Si Si Si O Si O O O O O O Si Si O O O Si O O O O O Si O O O O O Si O O Hf O Hf Hf Hf Hf O O O O O O O O O O O Hf O O O O O O O O O O O O O O Hf Hf Hf O O O O O Hf Hf Hf O O O O O Hf Hf Hf Hf Hf Hf O Hf O Hf Hf O O O O O Hf Hf O O Hf O O O O O Sr Sr Sr Sr O O Te O Sr O Sr O O O Te O", "tags": "011010011110010011100101011000111100001111111011100001110000000000111001221111211121211221222121121212211212212121211212122122221122111121222112111111111111111111", "positions_angstrom": [[1.5, 6.109, 8.46], [0.015, 2.79, 9.854], [0.365, 9.953, 11.69], [9.453, 1.032, 5.133], [0.267, 7.936, 9.796], [4.208, 8.184, 6.138], [9.647, 2.476, 5.928], [8.103, 2.558, 13.144], [0.504, 8.412, 11.34], [3.874, 9.447, 10.578], [7.967, 4.848, 9.32], [3.072, 6.487, 8.327], [7.533, 4.379, 7.83], [2.218, 4.286, 10.346], [8.498, 3.562, 5.515], [2.8, 2.696, 7.452], [2.267, 1.55, 9.768], [2.896, 5.108, 12.814], [2.095, 7.973, 11.736], [9.347, 2.106, 7.491], [7.524, 4.675, 6.243], [1.726, 4.538, 11.953], [7.769, 8.031, 7.572], [6.181, 5.465, 13.094], [6.704, 9.218, 7.602], [0.039, 6.706, 8.782], [1.391, 2.867, 12.055], [3.265, 4.152, 5.368], [8.193, 6.123, 5.859], [9.105, 8.671, 5.332], [1.497, 2.825, 10.393], [6.601, 2.645, 12.45], [8.978, 0.744, 9.642], [5.473, 1.496, 12.183], [9.963, 10.041, 5.645], [0.976, 9.902, 5.125], [5.645, 8.907, 6.417], [2.952, 1.328, 8.317], [5.938, 0.586, 10.864], [5.349, 0.414, 13.408], [5.728, 6.909, 13.609], [3.628, 7.892, 11.141], [9.113, 2.184, 10.393], [4.426, 0.491, 14.82], [9.46, 5.598, 9.284], [2.338, 2.895, 5.896], [4.742, 7.569, 12.295], [3.659, 6.809, 9.878], [4.76, 6.726, 14.887], [3.351, 7.867, 7.491], [0.69, 3.065, 5.764], [9.98, 10.101, 7.267], [4.397, 5.188, 6.006], [5.059, 10.276, 9.773], [5.934, 9.156, 9.026], [7.062, 7.787, 14.108], [5.934, 4.643, 5.803], [2.359, 10.478, 5.74], [3.961, 5.355, 7.575], [3.424, 9.337, 5.318], [2.252, 0.192, 7.372], [2.692, 1.472, 5.146], [4.458, 0.77, 8.581], [8.807, 7.499, 6.465], [10.143, 7.243, 7.328], [4.354, 6.725, 5.391], [6.878, 5.685, 10.063], [8.091, 3.381, 10.079], [4.129, 2.261, 11.839], [9.003, 0.622, 8.048], [7.481, 0.161, 7.619], [9.775, 7.725, 12.167], [4.178, 4.169, 22.819], [5.328, 2.418, 23.244], [8.402, 7.653, 19.134], [3.18, 4.143, 19.032], [8.542, 7.437, 15.62], [0.433, 9.444, 18.023], [10.578, 2.427, 23.248], [1.764, 9.401, 19.613], [9.463, 8.975, 15.225], [1.713, 2.316, 19.591], [2.886, 2.425, 23.195], [7.092, 0.427, 17.659], [5.649, 4.169, 21.43], [7.122, 2.435, 19.594], [4.298, 5.9, 19.454], [5.648, 7.67, 21.428], [10.575, 9.426, 23.243], [5.866, 9.31, 17.713], [8.133, 9.425, 23.194], [8.175, 7.674, 21.236], [5.649, 0.672, 21.425], [9.777, 7.738, 17.506], [2.884, 9.422, 23.191], [9.517, 9.399, 19.439], [1.819, 7.826, 17.58], [2.928, 0.677, 21.236], [4.193, 2.356, 18.845], [2.926, 7.676, 21.231], [9.866, 0.588, 17.613], [5.326, 9.421, 23.241], [5.323, 5.919, 23.243], [6.976, 6.032, 19.585], [0.64, 6.052, 17.801], [1.514, 9.427, 21.718], [3.108, 0.749, 19.183], [8.177, 4.173, 21.238], [10.574, 5.923, 23.244], [1.578, 5.766, 15.769], [8.132, 5.928, 23.194], [9.006, 1.791, 11.95], [6.767, 2.421, 21.718], [8.383, 0.778, 19.066], [1.517, 2.428, 21.72], [4.309, 9.64, 18.994], [1.79, 6.103, 19.53], [8.178, 0.676, 21.237], [6.967, 9.2, 19.542], [8.136, 2.425, 23.195], [3.188, 7.716, 19.133], [4.176, 7.67, 22.816], [9.426, 7.674, 22.822], [8.206, 4.208, 19.113], [6.763, 5.921, 21.719], [9.43, 4.173, 22.822], [2.882, 5.926, 23.187], [4.182, 0.671, 22.819], [9.533, 5.808, 19.122], [0.648, 2.231, 17.713], [6.765, 9.422, 21.718], [0.398, 7.676, 21.432], [4.548, 7.622, 17.566], [7.072, 4.504, 17.508], [4.357, 2.043, 15.238], [9.488, 2.707, 18.757], [9.43, 0.676, 22.823], [5.643, 5.928, 17.932], [0.4, 0.68, 21.432], [2.927, 4.171, 21.234], [1.512, 5.925, 21.715], [1.514, 4.165, 17.903], [1.89, 0.551, 17.58], [0.398, 4.175, 21.43], [9.406, 6.279, 14.176], [7.158, 7.616, 17.338], [5.059, 4.637, 11.169], [2.928, 8.045, 15.374], [5.942, 2.414, 17.013], [8.702, 9.97, 13.211], [4.322, 4.545, 17.314], [8.111, 1.6, 14.382], [8.979, 5.861, 12.386], [0.314, 5.331, 11.97], [2.377, 0.51, 12.329], [5.092, -0.403, 16.036], [3.945, 4.404, 14.828], [9.634, 5.262, 16.439], [8.766, 4.028, 13.296], [3.038, -0.251, 14.448], [0.232, 4.586, 15.019], [0.542, 2.88, 15.826]]}, "run_times": ["melt and quench of 2 cells with the learned potential PET-MAD, 64 runs (162 atoms): 2,706 to 5,179 s each on 4 vCPUs (AMD EPYC, Intel Xeon).", "r²SCAN relaxation, 128 runs (162 atoms): 121 to 1,333 s each on 16 vCPUs (AMD EPYC, Intel Xeon).", "HSE06 single point, 4 runs (162 atoms): 609 to 1,243 s each on 16 vCPUs (AMD EPYC, Intel Xeon)."]}